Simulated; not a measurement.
{"material": "amorphous SiO₂/largely crystalline HfO₂ with an oxide layer of 75% Ta and 25% Cs", "family": "dipole layers between amorphous silica and largely crystalline hafnia", "design": {"dopant": "Ta", "codopant": "Cs", "share": 25}, "added_cations_1e14_per_cm2": {"Cs": 1.81, "Ta": 5.44}, "method": "Learned potentials made this structure. NEP89 quenched the two films, and PET-MAD relaxed them, and then, with every mass set to 25 u, melted the middle of the stack at 5000 K, held it at 3200 K for 4.5 ps, cooled it to 1400 K in 9 ps and then to 100 K, and relaxed it. r²SCAN at 500 eV (PAW, Γ point, dipole correction) then relaxed it for up to 12 steps, towards 0.12 eV/Å. Atoms tagged 0 stayed where the potentials put them, and those tagged 2 moved as one body. The undoped stacks' and crystalline oxides' values were calculated beforehand in the DFT code, with the same PAW files. A threshold shift is the vacuum step of a blank, which is the same stack with a layer of HfO₂, less this stack's.", "check_against_measurements": "This method missed its check: for six elements, differences between mean shifts were 0.32 V off, where 0.25 was allowed and predicting no change gives 0.44. That supports a large change's direction, and not its size. The other quantities are unchecked. No measured shift was compared for Cs.", "limits": "There is no silicon channel, gate metal or fixed charge, and the layer was put at the interface by hand. The potentials have no explicit long-range electrostatics. PET-MAD's energies favour large dipoles more than r²SCAN's do, so it probably exaggerates differences between layers. The slab's free faces can set its gap. The melt's height is fixed by an assumed volume for each oxide, which the added thickness mostly repeats.", "note": "This is one small glass. Its step scatters from glass to glass by 0.6 to 1.2 V, depending on the layer, so only the mean of many is a prediction. A state's shares are as the DFT code divides it among the atoms, and another division would give other shares.", "zero_of_the_shifts": "The blank only adds HfO₂ to HfO₂, which should shift nothing, yet its vacuum step lies 0.26 ± 0.05 V from that of the stack with no layer, for an unknown cause. So the zero of these shifts is unsure by about that much, and those from the blank were mostly more negative than the measured ones.", "threshold_shift_of_all_cells_V": {"mean": -0.837, "standard_error": 0.093, "cells": 128, "mean_from_the_stack_with_no_layer": -0.572}, "r2SCAN": {"vacuum_step_hafnia_less_silica_eV": 0.082, "slab_gap_eV": 3.737, "highest_filled_state_shares": {"O": 0.96, "Si": 0.0, "Hf": 0.02, "Cs": 0.0, "Ta": 0.02}, "lowest_empty_state_shares": {"O": 0.35, "Si": 0.01, "Hf": 0.03, "Cs": 0.0, "Ta": 0.61}, "threshold_shift_V": -1.7, "largest_force_left_eV_per_angstrom": 0.277, "dopants": {"Cs": {"effective_coordination_number": 8.14, "oxygen_bond_angstrom": 3.119, "share_of_its_oxygens_on_Si": 0.5, "share_of_its_oxygens_on_Hf": 0.39}, "Ta": {"effective_coordination_number": 4.53, "oxygen_bond_angstrom": 1.904, "share_of_its_oxygens_on_Si": 0.33, "share_of_its_oxygens_on_Hf": 0.46}}, "Si_O_Si_bridges": 44, "oxygens_on_one_Si": 8, "O_O_bonds": 0}, "structure_from_the_learned_potentials": {"cell_angstrom": [10.5, 10.5, 30.0], "elements": "O O O O Si O Si O O O O O Si O O Si Si Si O Si Si O O O Si O Si O O Si O O O Si O O O O O Si Si O O Si O O O O O Si Si O O O O O O Si Si O Si O O O Si Si O O Si O O Si O O Hf Hf O O O O O O O O O Hf Hf O Hf O Hf Hf Hf Hf O O Hf O Hf O O O O O O O O Hf Hf O Hf Hf Hf O O O Hf O O O O O O Hf O Hf O O O O O O Hf Hf O O O Hf O O O O Hf Hf O O Cs O Ta O Ta O O O O O Ta Ta O O O Ta O Cs O Ta O O", "tags": "101100001101111010111001000011101101111100010001011101000000111001010010112112121122211212111222212212111212222211222221211211111212212111122212111111111111111111111111", "positions_angstrom": [[2.787, 10.048, 11.495], [8.443, 6.073, 7.853], [7.605, 7.912, 14.66], [5.452, 0.114, 11.936], [9.724, 2.888, 8.334], [2.887, 0.908, 8.039], [4.263, 3.494, 7.007], [10.034, 6.24, 5.843], [0.561, 9.483, 10.175], [0.519, 1.748, 12.825], [4.219, 4.968, 6.34], [9.903, 6.276, 10.362], [3.533, 1.794, 9.244], [4.39, 6.384, 10.956], [1.12, 6.201, 12.437], [7.697, 0.242, 5.864], [10.031, 3.093, 12.827], [8.454, 5.959, 6.22], [6.677, 2.089, 10.662], [0.689, 5.442, 11.071], [4.879, 6.847, 12.47], [3.634, 6.554, 8.202], [2.22, 6.694, 6.037], [8.586, 2.748, 12.149], [1.938, 1.7, 6.952], [7.77, 4.581, 5.63], [6.352, 8.117, 6.124], [4.83, 7.526, 5.979], [6.499, 6.782, 12.571], [5.994, 0.642, 10.501], [7.823, 4.5, 10.126], [3.028, 2.708, 6.251], [8.902, 8.729, 8.955], [8.926, 5.459, 9.31], [8.655, 2.882, 7.147], [9.06, 2.124, 9.614], [2.429, 7.838, 10.295], [4.37, 8.404, 12.804], [2.766, 2.105, 10.641], [8.051, 2.935, 10.627], [7.491, 9.409, 8.507], [9.236, 10.458, 5.421], [0.541, 7.594, 7.938], [1.656, 8.909, 11.205], [6.641, 9.567, 5.392], [3.904, 3.24, 8.599], [10.012, 4.357, 8.969], [6.911, 9.957, 9.916], [6.643, 8.289, 7.707], [3.181, 6.48, 9.82], [7.729, 6.603, 13.691], [3.5, 0.576, 13.556], [7.672, 0.173, 7.498], [0.836, 8.633, 12.585], [0.144, 10.117, 7.705], [0.609, 8.67, 5.537], [5.844, 3.1, 6.836], [0.024, 8.908, 8.786], [0.727, 7.261, 6.338], [7.322, 1.73, 5.312], [0.248, 7.244, 13.332], [0.225, 4.004, 11.663], [2.013, 5.357, 10.101], [1.306, 0.767, 5.78], [0.179, 10.134, 6.075], [4.088, 9.956, 12.523], [0.671, 2.4, 7.753], [9.176, 6.97, 12.963], [3.73, 6.478, 6.604], [7.495, 7.1, 5.578], [4.78, 0.828, 9.51], [7.357, 3.101, 6.218], [10.381, 5.383, 21.046], [5.079, 1.953, 21.008], [7.447, 7.188, 24.26], [1.229, 3.711, 20.566], [7.553, 5.798, 20.151], [8.595, 1.938, 24.688], [4.563, 1.848, 17.368], [8.921, 3.69, 22.875], [6.774, 2.641, 15.838], [10.273, 9.003, 20.966], [3.345, 5.435, 24.685], [0.947, 3.686, 22.682], [0.908, 8.938, 24.64], [1.106, 0.242, 20.551], [9.046, 2.06, 19.197], [8.596, 8.936, 24.688], [6.525, 3.772, 20.547], [6.196, 3.69, 22.675], [3.605, 8.99, 19.405], [3.798, 1.886, 19.355], [1.006, 7.182, 20.55], [7.447, 3.688, 24.261], [3.351, 8.942, 24.684], [6.154, 8.94, 24.629], [4.787, 8.94, 23.155], [10.396, 3.65, 19.054], [10.038, 8.939, 23.166], [3.35, 1.939, 24.684], [2.039, 7.68, 18.581], [3.666, 3.688, 22.867], [5.35, 9.857, 16.619], [10.095, 0.275, 19.071], [2.286, 8.901, 20.864], [3.671, 7.189, 22.875], [5.124, 3.703, 19.157], [4.786, 1.94, 23.154], [7.45, 0.187, 24.261], [0.906, 1.94, 24.643], [10.038, 1.94, 23.167], [2.2, 3.687, 24.265], [6.417, 0.243, 20.563], [8.294, 5.17, 16.959], [8.919, 7.192, 22.87], [6.15, 5.439, 24.632], [2.2, 7.188, 24.265], [6.197, 7.187, 22.673], [0.949, 7.191, 22.681], [5.099, 5.447, 21.016], [3.67, 0.191, 22.868], [0.348, 5.789, 17.382], [7.629, 1.88, 20.761], [2.205, 0.188, 24.266], [2.47, 0.209, 18.983], [6.228, 7.235, 20.55], [7.656, 8.282, 17.81], [10.302, 1.976, 20.984], [4.953, 0.067, 19.228], [0.902, 5.443, 24.633], [10.264, 8.744, 17.251], [8.592, 5.441, 24.684], [4.784, 5.438, 23.157], [3.856, 5.255, 19.13], [6.154, 1.941, 24.628], [7.495, 8.99, 20.331], [2.353, 5.6, 20.464], [9.161, 5.267, 18.783], [4.994, 8.924, 21.072], [8.923, 0.188, 22.875], [0.949, 0.188, 22.685], [6.198, 0.188, 22.675], [9.152, 8.98, 19.054], [10.034, 5.442, 23.16], [0.467, 7.266, 14.902], [7.577, 10.467, 15.802], [8.602, 10.194, 12.978], [3.722, 5.248, 17.001], [8.339, 3.736, 15.777], [2.617, 3.578, 18.995], [6.203, 1.108, 16.929], [7.322, 0.867, 18.456], [2.763, 7.697, 15.954], [4.768, 7.208, 19.094], [9.782, 3.505, 14.351], [4.222, 6.039, 13.732], [6.893, 8.766, 16.222], [4.044, 6.44, 15.631], [9.85, 7.146, 19.328], [2.822, 3.319, 13.308], [2.322, 1.918, 20.856], [0.96, 7.423, 16.873], [5.575, 7.241, 16.098], [1.673, 2.814, 16.307], [7.849, 3.673, 19.054], [2.409, 1.846, 12.507], [9.201, 2.598, 16.968], [7.673, 5.166, 14.365]]}, "structure_after_r2SCAN": {"cell_angstrom": [10.5, 10.5, 30.0], "elements": "O O O O Si O Si O O O O O Si O O Si Si Si O Si Si O O O Si O Si O O Si O O O Si O O O O O Si Si O O Si O O O O O Si Si O O O O O O Si Si O Si O O O Si Si O O Si O O Si O O Hf Hf O O O O O O O O O Hf Hf O Hf O Hf Hf Hf Hf O O Hf O Hf O O O O O O O O Hf Hf O Hf Hf Hf O O O Hf O O O O O O Hf O Hf O O O O O O Hf Hf O O O Hf O O O O Hf Hf O O Cs O Ta O Ta O O O O O Ta Ta O O O Ta O Cs O Ta O O", "tags": "101100001101111010111001000011101101111100010001011101000000111001010010112112121122211212111222212212111212222211222221211211111212212111122212111111111111111111111111", "positions_angstrom": [[2.909, 10.132, 11.363], [8.443, 6.073, 7.853], [7.726, 8.199, 14.528], [5.496, 0.173, 11.934], [9.724, 2.888, 8.334], [2.887, 0.908, 8.039], [4.263, 3.494, 7.007], [10.034, 6.24, 5.843], [0.609, 9.543, 10.12], [0.562, 1.879, 12.832], [4.219, 4.968, 6.34], [9.939, 6.326, 10.294], [3.536, 1.796, 9.239], [4.505, 6.48, 10.81], [1.111, 6.31, 12.385], [7.697, 0.242, 5.864], [10.129, 3.252, 12.745], [8.454, 5.959, 6.22], [6.725, 2.115, 10.683], [0.735, 5.532, 11.021], [4.988, 6.946, 12.31], [3.634, 6.554, 8.202], [2.22, 6.694, 6.037], [8.666, 2.867, 12.128], [1.938, 1.7, 6.952], [7.77, 4.581, 5.63], [6.352, 8.117, 6.124], [4.83, 7.526, 5.979], [6.594, 7.05, 12.394], [6.028, 0.681, 10.497], [7.827, 4.535, 10.106], [3.028, 2.708, 6.251], [8.903, 8.733, 8.953], [8.942, 5.475, 9.302], [8.655, 2.882, 7.147], [9.066, 2.136, 9.616], [2.486, 7.911, 10.218], [4.376, 8.452, 12.732], [2.724, 2.115, 10.588], [8.078, 2.982, 10.628], [7.491, 9.409, 8.507], [9.236, 10.458, 5.421], [0.541, 7.594, 7.938], [1.758, 9.015, 11.112], [6.641, 9.567, 5.392], [3.904, 3.24, 8.599], [10.012, 4.357, 8.969], [6.91, 9.972, 9.904], [6.643, 8.289, 7.707], [3.223, 6.539, 9.789], [7.817, 6.91, 13.527], [3.496, 0.59, 13.528], [7.672, 0.173, 7.498], [0.989, 8.783, 12.506], [0.144, 10.117, 7.705], [0.609, 8.67, 5.537], [5.844, 3.1, 6.836], [0.024, 8.908, 8.786], [0.727, 7.261, 6.338], [7.322, 1.73, 5.312], [0.273, 7.448, 13.206], [0.334, 4.058, 11.53], [2.066, 5.429, 10.079], [1.306, 0.767, 5.78], [0.179, 10.134, 6.075], [4.124, 10.016, 12.488], [0.671, 2.4, 7.753], [9.219, 7.285, 12.738], [3.73, 6.478, 6.604], [7.495, 7.1, 5.578], [4.826, 0.889, 9.492], [7.357, 3.101, 6.218], [10.734, 6.142, 20.525], [5.486, 2.724, 20.574], [7.842, 7.949, 23.795], [1.605, 4.446, 20.135], [7.95, 6.534, 19.758], [8.99, 2.7, 24.223], [4.742, 2.394, 16.891], [9.316, 4.451, 22.41], [7.092, 3.023, 15.875], [10.674, 9.744, 20.506], [3.74, 6.196, 24.221], [1.342, 4.447, 22.218], [1.303, 9.699, 24.176], [1.559, 0.947, 20.106], [9.459, 2.721, 18.804], [8.992, 9.698, 24.224], [6.896, 4.487, 20.11], [6.591, 4.452, 22.211], [4.087, 9.753, 18.81], [4.168, 2.684, 18.959], [1.427, 7.98, 20.081], [7.843, 4.45, 23.797], [3.746, 9.703, 24.22], [6.55, 9.701, 24.165], [5.182, 9.702, 22.69], [10.801, 4.309, 18.64], [10.434, 9.7, 22.701], [3.745, 2.7, 24.219], [2.431, 8.469, 18.072], [4.062, 4.45, 22.402], [5.38, 10.072, 16.808], [10.596, 0.978, 18.628], [2.724, 9.626, 20.314], [4.066, 7.95, 22.41], [5.53, 4.426, 18.662], [5.182, 2.702, 22.69], [7.845, 0.948, 23.797], [1.301, 2.701, 24.178], [10.433, 2.701, 22.702], [2.595, 4.448, 23.8], [6.902, 0.973, 20.167], [8.666, 5.733, 16.644], [9.315, 7.953, 22.405], [6.545, 6.201, 24.167], [2.595, 7.95, 23.801], [6.592, 7.948, 22.209], [1.344, 7.953, 22.216], [5.489, 6.177, 20.554], [4.065, 0.952, 22.403], [0.731, 6.365, 17.127], [8.03, 2.601, 20.371], [2.6, 0.949, 23.802], [2.96, 0.972, 18.549], [6.652, 7.987, 20.079], [7.882, 8.748, 17.566], [10.715, 2.688, 20.56], [5.503, 0.988, 18.734], [1.298, 6.204, 24.169], [10.436, 9.487, 16.717], [8.988, 6.202, 24.22], [5.179, 6.199, 22.692], [4.244, 5.996, 18.763], [6.549, 2.703, 24.164], [7.933, 9.693, 19.996], [2.731, 6.375, 20.041], [9.59, 5.964, 18.474], [5.391, 9.726, 20.527], [9.318, 0.95, 22.411], [1.344, 0.949, 22.221], [6.593, 0.949, 22.21], [9.491, 9.773, 18.597], [10.429, 6.203, 22.696], [0.4, 7.529, 14.763], [7.262, 10.815, 15.423], [8.742, 10.386, 12.903], [3.838, 5.853, 16.68], [8.555, 4.194, 15.62], [3.007, 4.326, 18.626], [6.325, 1.445, 16.84], [7.884, 1.272, 18.113], [2.748, 8.209, 15.394], [5.166, 7.897, 18.637], [9.955, 3.91, 14.167], [4.329, 6.067, 13.496], [6.895, 9.064, 16.06], [4.021, 6.898, 15.227], [10.314, 7.963, 18.774], [2.953, 3.372, 13.14], [2.722, 2.649, 20.435], [1.125, 8.066, 16.593], [5.567, 7.711, 15.639], [1.934, 3.369, 16.049], [8.285, 4.367, 18.712], [2.441, 1.878, 12.468], [9.602, 3.099, 16.699], [7.765, 5.452, 14.146]]}, "run_times": ["melt and quench of 2 cells with the learned potential PET-MAD, 64 runs (168 atoms): 2,110 to 6,771 s each on 4 vCPUs (AMD EPYC, Intel Xeon).", "r²SCAN relaxation, 128 runs (168 atoms): 144 to 1,174 s each on 16 vCPUs (AMD EPYC, Intel Xeon).", "HSE06 single point, 4 runs (168 atoms): 467 to 1,101 s each on 16 vCPUs (AMD EPYC)."]}